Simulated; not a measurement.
{"material": "amorphous SiO₂/largely crystalline HfO₂ with an oxide layer of 75% In and 25% Ca", "family": "dipole layers between amorphous silica and largely crystalline hafnia", "design": {"dopant": "Ca", "codopant": "In", "share": 75}, "added_cations_1e14_per_cm2": {"Ca": 1.81, "In": 5.44}, "method": "Learned potentials made this structure. NEP89 quenched the two films, and PET-MAD relaxed them, and then, with every mass set to 25 u, melted the middle of the stack at 5000 K, held it at 3200 K for 4.5 ps, cooled it to 1400 K in 9 ps and then to 100 K, and relaxed it. r²SCAN at 500 eV (PAW, Γ point, dipole correction) then relaxed it for up to 12 steps, towards 0.12 eV/Å. Atoms tagged 0 stayed where the potentials put them, and those tagged 2 moved as one body. The undoped stacks' and crystalline oxides' values were calculated beforehand in the DFT code, with the same PAW files. A threshold shift is the vacuum step of a blank, which is the same stack with a layer of HfO₂, less this stack's.", "check_against_measurements": "This method missed its check: for six elements, differences between mean shifts were 0.32 V off, where 0.25 was allowed and predicting no change gives 0.44. That supports a large change's direction, and not its size. The other quantities are unchecked. No measured shift was compared for Ca. No measured shift was compared for In.", "limits": "There is no silicon channel, gate metal or fixed charge, and the layer was put at the interface by hand. The potentials have no explicit long-range electrostatics. PET-MAD's energies favour large dipoles more than r²SCAN's do, so it probably exaggerates differences between layers. The slab's free faces can set its gap. The melt's height is fixed by an assumed volume for each oxide, which the added thickness mostly repeats.", "note": "This is one small glass. Its step scatters from glass to glass by 0.6 to 1.2 V, depending on the layer, so only the mean of many is a prediction. A state's shares are as the DFT code divides it among the atoms, and another division would give other shares.", "zero_of_the_shifts": "The blank only adds HfO₂ to HfO₂, which should shift nothing, yet its vacuum step lies 0.26 ± 0.05 V from that of the stack with no layer, for an unknown cause. So the zero of these shifts is unsure by about that much, and those from the blank were mostly more negative than the measured ones.", "threshold_shift_of_all_cells_V": {"mean": -0.485, "standard_error": 0.079, "cells": 127, "mean_from_the_stack_with_no_layer": -0.219}, "r2SCAN": {"vacuum_step_hafnia_less_silica_eV": -0.243, "slab_gap_eV": 2.956, "highest_filled_state_shares": {"Si": 0.0, "O": 0.93, "Hf": 0.04, "In": 0.02, "Ca": 0.0}, "lowest_empty_state_shares": {"Si": 0.06, "O": 0.59, "Hf": 0.04, "In": 0.3, "Ca": 0.01}, "threshold_shift_V": -1.383, "largest_force_left_eV_per_angstrom": 0.049, "dopants": {"Ca": {"effective_coordination_number": 4.76, "oxygen_bond_angstrom": 2.356, "share_of_its_oxygens_on_Si": 0.6, "share_of_its_oxygens_on_Hf": 0.6}, "In": {"effective_coordination_number": 4.62, "oxygen_bond_angstrom": 2.113, "share_of_its_oxygens_on_Si": 0.48, "share_of_its_oxygens_on_Hf": 0.52}}, "Si_O_Si_bridges": 40, "oxygens_on_one_Si": 16, "O_O_bonds": 0}, "structure_from_the_learned_potentials": {"cell_angstrom": [10.5, 10.5, 29.0], "elements": "Si Si O O Si O O Si O Si Si Si O O O O Si Si O O O O Si O O O O O Si O Si O O O O O Si O Si O Si O O O O O O O O O Si O Si Si Si Si O Si O O O O O Si Si O O O O O O Si O O O O O O Hf O O O O O Hf O O Hf O Hf O O Hf O O O Hf Hf O Hf Hf O O Hf O O O O Hf Hf O Hf Hf Hf O O O O Hf O O O O O O O Hf O Hf Hf O O Hf O O O O Hf Hf Hf O Hf O O In In In O O O Ca O O In O O In In O O Ca O O", "tags": "1001111011100101110100101010010110101001110001111110100011100001001110101122122121122222211111211212222112122221212111122211111121222121212111221111111111111111111", "positions_angstrom": [[4.524, 5.844, 13.239], [10.06, 7.42, 6.322], [2.42, 7.739, 7.461], [3.774, 6.907, 12.23], [4.147, 10.304, 13.468], [0.636, 3.352, 9.566], [6.607, 3.631, 10.691], [6.4, 3.985, 6.869], [7.003, 0.8, 11.11], [2.955, 1.734, 11.553], [0.088, 8.481, 11.062], [7.18, 6.887, 6.016], [9.618, 8.591, 7.374], [6.962, 8.832, 14.014], [2.889, 2.609, 8.385], [0.628, 9.343, 9.786], [0.496, 3.178, 11.197], [7.81, 3.718, 9.521], [6.654, 5.325, 5.926], [0.071, 4.586, 11.901], [2.307, 5.9, 5.665], [6.117, 7.909, 5.285], [5.02, 3.69, 11.092], [0.992, 3.598, 6.859], [4.248, 4.48, 9.935], [8.722, 7.001, 5.456], [6.037, 6.312, 13.57], [6.251, 1.048, 8.433], [8.091, 9.01, 7.739], [4.44, 2.175, 11.106], [3.432, 8.661, 8.311], [2.189, 0.726, 10.577], [3.174, 9.782, 14.668], [0.709, 1.144, 8.306], [8.334, 2.179, 9.405], [4.889, 4.062, 7.438], [9.529, 5.675, 11.322], [2.571, 5.163, 8.139], [4.986, 8.916, 5.91], [10.362, 6.927, 10.669], [1.532, 0.072, 9.233], [8.643, 8.485, 17.354], [0.806, 8.001, 5.418], [0.138, 6.085, 7.083], [6.625, 2.439, 6.288], [7.409, 0.313, 15.885], [9.147, 9.094, 11.595], [3.586, 8.173, 9.858], [10.015, 1.962, 11.677], [8.776, 4.833, 10.148], [4.441, 8.049, 11.23], [2.778, 10.134, 8.304], [9.52, 7.894, 16.073], [1.266, 2.675, 8.194], [3.678, 4.028, 8.505], [6.469, 0.862, 6.808], [4.308, 9.4, 12.16], [7.012, 10.378, 14.385], [0.306, 1.232, 14.36], [7.447, 4.266, 8.068], [7.717, 10.283, 6.752], [4.834, 8.659, 7.517], [3.55, 8.438, 5.224], [7.402, 0.768, 9.571], [1.484, 5.181, 6.913], [7.299, 7.582, 7.502], [2.002, 2.993, 11.79], [8.007, 9.775, 9.184], [1.0, 8.773, 12.407], [5.354, 0.035, 5.883], [3.14, 1.067, 13.041], [2.321, 7.546, 5.846], [9.487, 0.827, 18.06], [10.383, 0.918, 20.194], [3.711, 4.319, 23.725], [6.157, 7.814, 23.773], [6.254, 4.678, 16.012], [6.476, 6.062, 21.961], [7.593, 0.814, 22.241], [3.575, 5.826, 14.558], [3.756, 6.058, 21.764], [2.843, 9.52, 18.173], [2.676, 7.633, 20.018], [9.01, 9.561, 21.764], [7.594, 4.313, 22.247], [8.964, 7.814, 23.721], [3.71, 0.814, 23.716], [2.345, 7.811, 22.242], [6.152, 0.809, 23.766], [1.281, 0.598, 18.707], [2.67, 0.73, 20.176], [9.745, 9.136, 14.964], [1.637, 7.794, 18.221], [8.196, 0.63, 13.542], [8.958, 0.816, 23.717], [7.73, 0.705, 20.106], [2.142, 1.198, 15.115], [10.258, 6.061, 23.35], [7.87, 5.926, 18.137], [2.345, 4.313, 22.247], [5.01, 9.559, 23.344], [6.475, 2.564, 21.958], [1.23, 9.562, 21.963], [6.472, 4.36, 18.244], [4.779, 3.142, 17.693], [6.155, 4.309, 23.776], [7.84, 3.689, 13.626], [9.004, 2.567, 21.764], [5.007, 6.06, 23.352], [2.342, 0.814, 22.245], [3.755, 2.57, 21.766], [9.113, 5.81, 19.654], [7.596, 7.811, 22.246], [3.849, 2.635, 19.58], [1.226, 6.061, 21.955], [5.751, 9.412, 18.075], [4.716, 4.385, 12.51], [8.104, 7.877, 19.991], [8.886, 2.367, 19.57], [8.962, 4.319, 23.722], [3.758, 9.559, 21.76], [1.225, 2.562, 21.955], [5.019, 1.013, 19.49], [5.3, 7.797, 19.99], [0.654, 7.59, 16.377], [0.361, 6.408, 18.96], [6.685, 7.718, 18.421], [10.055, 3.971, 19.112], [10.257, 9.561, 23.351], [4.085, 6.085, 19.667], [0.907, 7.809, 23.772], [0.901, 0.814, 23.774], [5.007, 2.562, 23.351], [2.653, 4.442, 20.16], [0.905, 4.31, 23.772], [7.799, 4.247, 20.144], [3.714, 7.812, 23.715], [9.117, 9.789, 19.617], [10.256, 2.562, 23.349], [7.473, 5.328, 14.559], [2.817, 5.83, 17.749], [4.262, 9.64, 19.605], [6.481, 9.56, 21.953], [9.004, 6.064, 21.764], [7.969, 2.239, 12.255], [1.395, 4.478, 18.505], [10.087, 10.347, 13.034], [2.856, 2.92, 15.488], [8.537, 6.231, 12.466], [8.821, 6.589, 15.398], [6.149, 1.094, 17.555], [1.19, 0.481, 16.662], [5.967, 7.756, 10.894], [7.432, 7.982, 12.25], [2.121, 2.492, 18.402], [5.163, 4.324, 19.847], [9.529, 0.444, 16.06], [4.046, 4.492, 16.181], [7.59, 2.732, 18.044], [5.506, 0.482, 14.03], [1.974, 7.755, 14.309], [0.405, 9.153, 18.984], [5.355, 6.236, 18.019]]}, "structure_after_r2SCAN": {"cell_angstrom": [10.5, 10.5, 29.0], "elements": "Si Si O O Si O O Si O Si Si Si O O O O Si Si O O O O Si O O O O O Si O Si O O O O O Si O Si O Si O O O O O O O O O Si O Si Si Si Si O Si O O O O O Si Si O O O O O O Si O O O O O O Hf O O O O O Hf O O Hf O Hf O O Hf O O O Hf Hf O Hf Hf O O Hf O O O O Hf Hf O Hf Hf Hf O O O O Hf O O O O O O O Hf O Hf Hf O O Hf O O O O Hf Hf Hf O Hf O O In In In O O O Ca O O In O O In In O O Ca O O", "tags": "1001111011100101110100101010010110101001110001111110100011100001001110101122122121122222211111211212222112122221212111122211111121222121212111221111111111111111111", "positions_angstrom": [[4.714, 5.758, 13.213], [10.06, 7.42, 6.322], [2.42, 7.739, 7.461], [3.959, 6.864, 12.232], [4.408, 10.239, 13.36], [0.694, 3.353, 9.569], [6.655, 3.631, 10.639], [6.4, 3.985, 6.869], [7.013, 0.779, 11.084], [3.068, 1.672, 11.501], [0.23, 8.359, 10.989], [7.18, 6.887, 6.016], [9.618, 8.591, 7.374], [7.111, 8.677, 13.927], [2.889, 2.609, 8.385], [0.683, 9.283, 9.72], [0.614, 3.101, 11.192], [7.854, 3.701, 9.504], [6.654, 5.325, 5.926], [0.176, 4.5, 11.886], [2.307, 5.9, 5.665], [6.117, 7.909, 5.285], [5.077, 3.651, 11.033], [0.992, 3.598, 6.859], [4.262, 4.48, 9.926], [8.722, 7.001, 5.456], [6.256, 6.165, 13.462], [6.251, 1.048, 8.433], [8.091, 9.01, 7.739], [4.511, 2.134, 10.961], [3.432, 8.661, 8.311], [2.223, 0.672, 10.577], [3.455, 9.684, 14.547], [0.709, 1.144, 8.306], [8.366, 2.151, 9.378], [4.889, 4.062, 7.438], [9.674, 5.59, 11.256], [2.571, 5.163, 8.139], [4.986, 8.916, 5.91], [10.528, 6.808, 10.57], [1.535, 0.063, 9.229], [9.036, 8.202, 17.319], [0.806, 8.001, 5.418], [0.138, 6.085, 7.083], [6.625, 2.439, 6.288], [7.747, 0.086, 15.757], [9.301, 8.95, 11.546], [3.642, 8.13, 9.837], [10.173, 1.847, 11.608], [8.874, 4.778, 10.096], [4.578, 7.973, 11.159], [2.778, 10.134, 8.304], [9.87, 7.656, 15.993], [1.266, 2.675, 8.194], [3.678, 4.028, 8.505], [6.469, 0.862, 6.808], [4.534, 9.361, 12.032], [7.253, 10.221, 14.278], [0.549, 1.084, 14.308], [7.447, 4.266, 8.068], [7.717, 10.283, 6.752], [4.834, 8.659, 7.517], [3.55, 8.438, 5.224], [7.415, 0.759, 9.552], [1.484, 5.181, 6.913], [7.299, 7.582, 7.502], [2.124, 2.93, 11.777], [8.009, 9.762, 9.18], [1.197, 8.644, 12.291], [5.354, 0.035, 5.883], [3.384, 1.009, 12.964], [2.321, 7.546, 5.846], [9.971, 0.431, 17.964], [10.844, 0.441, 20.071], [4.2, 3.834, 23.587], [6.645, 7.328, 23.635], [6.591, 4.413, 15.836], [6.964, 5.576, 21.823], [8.081, 0.328, 22.103], [3.834, 5.731, 14.56], [4.244, 5.573, 21.627], [3.268, 9.049, 17.998], [3.142, 7.195, 19.867], [9.498, 9.076, 21.626], [8.082, 3.827, 22.109], [9.452, 7.328, 23.584], [4.198, 0.329, 23.578], [2.833, 7.325, 22.105], [6.64, 0.324, 23.628], [1.729, 0.123, 18.575], [3.126, 0.215, 20.033], [10.066, 8.916, 14.893], [2.067, 7.334, 18.086], [8.42, 0.436, 13.389], [9.446, 0.33, 23.579], [8.19, 0.239, 19.946], [2.413, 1.082, 15.042], [10.746, 5.576, 23.212], [8.313, 5.494, 17.992], [2.833, 3.827, 22.109], [5.498, 9.074, 23.206], [6.963, 2.078, 21.821], [1.718, 9.077, 21.825], [6.927, 3.908, 18.107], [5.243, 2.707, 17.543], [6.644, 3.823, 23.638], [8.15, 3.588, 13.479], [9.492, 2.081, 21.627], [5.495, 5.574, 23.214], [2.83, 0.328, 22.107], [4.243, 2.084, 21.628], [9.563, 5.352, 19.511], [8.085, 7.326, 22.108], [4.326, 2.172, 19.449], [1.714, 5.575, 21.818], [6.15, 8.939, 17.951], [4.8, 4.294, 12.473], [8.566, 7.386, 19.87], [9.362, 1.914, 19.45], [9.45, 3.834, 23.584], [4.246, 9.074, 21.622], [1.713, 2.076, 21.817], [5.461, 0.534, 19.416], [5.762, 7.323, 19.89], [0.991, 7.308, 16.254], [0.814, 5.925, 18.809], [7.101, 7.267, 18.329], [10.511, 3.506, 18.934], [10.745, 9.075, 23.214], [4.532, 5.616, 19.555], [1.395, 7.324, 23.634], [1.389, 0.328, 23.636], [5.495, 2.076, 23.213], [3.111, 3.977, 20.006], [1.393, 3.824, 23.635], [8.271, 3.783, 19.993], [4.202, 7.327, 23.577], [9.564, 9.309, 19.486], [10.744, 2.077, 23.211], [7.747, 5.2, 14.421], [3.244, 5.413, 17.631], [4.672, 9.155, 19.475], [6.969, 9.075, 21.815], [9.492, 5.578, 21.626], [8.144, 2.093, 12.192], [1.86, 3.982, 18.335], [10.323, 10.179, 12.987], [3.079, 2.814, 15.496], [8.707, 6.169, 12.4], [9.109, 6.403, 15.296], [6.617, 0.636, 17.558], [1.588, 0.161, 16.52], [6.083, 7.63, 10.771], [7.549, 7.868, 12.139], [2.596, 2.011, 18.302], [5.638, 3.861, 19.719], [9.856, 0.23, 15.975], [4.445, 4.272, 16.126], [8.068, 2.302, 17.883], [5.774, 0.399, 13.93], [2.255, 7.648, 14.246], [0.849, 8.687, 18.857], [5.777, 5.78, 17.902]]}, "run_times": ["melt and quench of 2 cells with the learned potential PET-MAD, 64 runs (163 atoms): 2,152 to 5,158 s each on 4 vCPUs (AMD EPYC, Intel Xeon).", "r²SCAN relaxation, 127 runs (163 atoms): 127 to 1,056 s each on 16 vCPUs (AMD EPYC, Intel Xeon).", "HSE06 single point, 4 runs (163 atoms): 449 to 488 s each on 16 vCPUs (AMD EPYC)."]}